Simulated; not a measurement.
{"formula": "UCo6Ge6", "space_group": "P6/mmm", "property": "plasma frequency and Fermi velocity", "method": {"name": "r²SCAN", "program": "The DFT code and BoltzTraP2 26.3.1", "known_error": "In our tests on 28 metals, its plasma frequencies missed the measured ones by 13% in the median and were mostly too high, most of all in the magnets Fe and FeSn, at 1.7 and 2.6 times the measured."}, "notes": ["BoltzTraP2 interpolated the bands from 630 irreducible k-points. The sums over the Fermi surface are at 300 K, without spin–orbit coupling. The plasma frequency is Drude's, unscreened. All electrons are taken to have one mean free path λ, which isn't calculated. Correlations that make electrons heavier are left out.", "In reality an actinide's 5f bands are much changed by spin–orbit coupling and by correlation, which are left out, so these figures are only a rough guide wherever those bands reach the Fermi level.", "These are the figures of the magnetic order that is given, and can change much with that order.", "The remaining notes are on the crystal's structure and ground state.", "r²SCAN puts the magnetic metals Cr, Fe and Co too low in energy beside many of their compounds, so one that has been made can seem unstable, most of all where that element is among its competing phases.", "A partly filled 5f shell has several states in r²SCAN, and a calculation can end in one that is up to 0.1 eV per atom above the lowest, with another gap and another ranking of the magnetic orders. In our tests, r²SCAN's volumes for metals with moments on uranium ran from 4% too small to 7% too large.", "DFT can miss strong correlation in the 5f bands of uranium, so the real states at the Fermi level may be quite different.", "r²SCAN can give a metal moments that are too large, or that the real one lacks, and can choose the wrong order."], "caution": "The crystal's structure or ground state is in some doubt; see the notes after the results.", "structure": {"cell": {"a": 5.069, "c": 7.808}, "sites": [["U", "1a", 0, 0, 0], ["Co", "6i", 0.5, 0, 0.2521], ["Ge", "2c", "1/3", "2/3", 0], ["Ge", "2d", "1/3", "2/3", 0.5], ["Ge", "2e", 0, 0, 0.3469]], "relaxed_in": "r²SCAN", "starting_structure": "a calculated one from the Materials Project"}, "values": {"plasma_frequency_eV": 2.98, "rms_fermi_velocity_1e5_m_per_s": 3.24, "resistivity_times_mean_free_path_1e-16_ohm_m2": 19.9, "lowest_plasma_frequency_eV": 1.8, "highest_plasma_frequency_eV": 4.48, "resistivity_times_mean_free_path_along_best_axis_1e-16_ohm_m2": 9.67, "resistivity_times_mean_free_path_along_worst_axis_1e-16_ohm_m2": 42.2, "spin_polarisation_of_current_percent": -12}, "ground_state": {"method": "r²SCAN", "program": "dft", "energy_above_hull_meV_per_atom": 122, "magnetic_order": "ferromagnetic"}, "notes_on_the_results": {"notes": ["The plasma frequency is 1.80 eV in the ab plane and 4.48 along c, with a root mean square of 2.98.", "The resistivity times λ is 42.2 × 10⁻¹⁶ Ω m² in the ab plane and 9.67 along c, with a harmonic mean of 19.9.", "The mean plasma frequency is 1.97 eV for the majority spin and 2.23 eV for the minority spin, which add in squares. In these sums the two spins have 0.27 and 0.16 states per eV and atom, with root-mean-square velocities of 2.74 and 3.92 × 10⁵ m/s. With one relaxation time, the current's spin polarisation is 12%, in favour of the minority spin.", "The remaining notes are on the crystal's structure and ground state.", "The ground state's moments on uranium are the spins alone, without the orbital moments that spin–orbit coupling brings. The real moments on uranium, and their order, may be quite different, and in many such metals they vanish."]}, "run_times": {"this_property": ["r²SCAN single point with band energies, 8 runs (13 atoms, 1,152 k-points, spin-polarised): from 23 s (bands at 48 k-points) to 60 s (bands at 320 k-points) on 16 vCPUs (AMD EPYC), summing to 5.7 min.", "BoltzTraP2, band interpolation and Boltzmann transport, 4 runs (13 atoms): from 7 s (16 bands, 48 irreducible k-points) to 11 s (17 bands, 630 irreducible k-points) on 4 vCPUs (AMD EPYC), summing to 32 s.", "Together these used 93 vCPU-minutes."]}}